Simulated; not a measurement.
{"formula": "Rb2TlNpO6", "space_group": "I4/mmm", "property": "band gap", "method": {"name": "HSE06, without phonons or spin–orbit coupling, but for the values that name the coupling", "program": "dft", "known_error": "In our three tests on gaps that end in an empty f level, HSE06 without spin–orbit coupling lay 0 to 1.1 eV above the measured optical gap."}, "notes": ["The change that spin–orbit coupling makes to the gap is from HSE06 made self-consistent with it.", "Coordinates of k are in the reciprocal axes of the conventional cell."], "values": {"band_gap_eV": 3.04, "gap_type": "direct", "valence_top_at": "zone-boundary point k = (0.5, 0, 0.5)", "conduction_bottom_at": "zone-boundary point k = (0.5, 0, 0.5)", "least_direct_gap_eV": 3.04, "band_gap_with_spin_orbit_eV": 2.6, "gap_type_with_spin_orbit": "indirect", "least_direct_gap_with_spin_orbit_eV": 2.67}, "structure": {"cell": {"a": 6.267, "c": 8.446}, "sites": [["Rb", "4d", 0, 0.5, 0.25], ["Tl", "2a", 0, 0, 0], ["Np", "2b", 0, 0, 0.5], ["O", "4e", 0, 0, 0.2386], ["O", "8h", 0.2827, 0.2827, 0]], "relaxed_in": "r²SCAN", "starting_structure": "a calculated one from the Alexandria database"}, "ground_state": {"method": "r²SCAN", "program": "dft", "energy_above_hull_meV_per_atom": 40, "band_gap_eV": 1.3, "band_gap_with_spin_orbit_eV": 0.95, "magnetic_order": "none"}, "notes_on_the_results": {"notes": ["The conduction bands are as low at Γ, to within 0.01 eV."]}, "run_times": {"this_property": ["HSE06 single point with band energies, 2 runs (10 atoms): 18 s (3×3×3 k-mesh, bands at 2 k-points) and 1.8 min (5×5×5 k-mesh, bands at 4 k-points) on 16 vCPUs (Intel Xeon).", "HSE06+SOC single point with band energies (10 atoms, 3×3×3 k-mesh, bands at 2 k-points): 1.8 min on 16 vCPUs (Intel Xeon).", "Together these used 63 vCPU-minutes."]}}